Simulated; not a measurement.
{"formula": "Ba2La2CoTe2O12", "space_group": "R-3", "property": "band gap and magnetic moments under pressure", "method": {"name": "r²SCAN+U (U = 2.3 eV on Co), from cells of slightly less and more volume with the shape and atoms relaxed, at 0 K", "program": "dft", "known_error": "In our tests of r²SCAN on nine mostly stiff crystals without moments, the gap's dE/d ln V was on average 1.0 eV from the measured one and its dE/dP 7 meV per GPa, though a soft crystal's error per GPa can be many times that, and those tests say nothing of a magnet's slopes."}, "notes": ["The slopes leave out spin–orbit coupling, which can change them.", "The remaining notes are on the crystal's structure and ground state.", "In our tests on oxides, the gap in r²SCAN with a U missed measured ones by 0.5 eV on average, and was about as often too wide as too narrow.", "r²SCAN+U can choose the wrong magnetic order, or give one to a crystal that really has none."], "structure": {"cell": {"a": 5.721, "c": 27.725}, "sites": [["Ba", "6c", 0, 0, 0.1367], ["La", "6c", 0, 0, 0.2894], ["Co", "3a", 0, 0, 0], ["Te", "6c", 0, 0, 0.4147], ["O", "18f", -0.0042, 0.4576, 0.8846], ["O", "18f", 0.0289, 0.5768, 0.2958]], "relaxed_in": "r²SCAN+U (U = 2.3 eV on Co)", "starting_structure": "a calculated one from the Open Quantum Materials Database"}, "values": {"gap_slope_with_pressure_meV_per_GPa": 10.0, "gap_slope_with_log_volume_eV": -1.06, "least_direct_gap_slope_with_log_volume_eV": -1.23, "log_moment_slope_with_log_volume": 0.02, "hydrostatic_bulk_modulus_GPa": 106}, "ground_state": {"method": "r²SCAN+U", "program": "dft", "energy_above_hull_meV_per_atom": 0, "band_gap_eV": 3.2, "band_gap_with_spin_orbit_eV": 3.2, "magnetic_order": "antiferromagnetic"}, "notes_on_the_results": {"notes": ["With 2% less and more volume (steps of 0.02 in ln V), and the shape and atoms relaxed, in the same magnetic order, the pressure changes by +2.23 and −2.00 GPa, which is a bulk modulus of 106 GPa. Each 1% of volume changes a by 0.26% and c by 0.48%.", "The r²SCAN+U gap changes by +22 meV when squeezed and by −20 meV when stretched, so dE/d ln V is −1.06 eV and dE/dP is 10.0 meV per GPa.", "The least direct gap changes by +26 meV when squeezed and by −24 meV when stretched, so its dE/d ln V is −1.23 eV and its dE/dP is 11.6 meV per GPa.", "The integral of the spin density's size, which is 0.16 μB per atom, changes by −0.05% when squeezed and by +0.04% when stretched, so d ln m/d ln V is 0.02."]}, "run_times": {"this_property": ["r²SCAN+U relaxation in a fixed cell, 9 runs (38 atoms, 84 k-points, spin-polarised): from 1.9 min (4 steps) to 3.9 min (5 steps) on 16 vCPUs, summing to 24 min.", "r²SCAN+U single point with band energies, 3 runs (38 atoms, 84 k-points, bands at 80 k-points, spin-polarised): 77 s to 1.8 min each on 16 vCPUs (AMD EPYC), summing to 4.5 min.", "Together these used 7.6 vCPU-hours."]}}